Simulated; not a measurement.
{"material": "amorphous Ge₄₈Si₁₂Se₄₀", "family": "infrared chalcogenide glasses", "design": {"base": "Ge", "second": "Se", "second_percent": 40, "third": "Si", "third_percent": 12, "fourth": null, "fourth_percent": 0}, "nominal_atomic_percent": {"Ge": 48.0, "Se": 40.0, "Si": 12.0}, "method": "One cell of this glass, which learned potentials quenched from the melt and DFT then relaxed. One cell's values scatter about the glass's. The melts were cooled under a load, which was chosen to bring six trial glasses near their measured densities. So fast a quench leaves more disorder than a real glass has, and the composition may really crystallise or unmix. VASP then calculated the cells in r²SCAN+rVV10 at one k-point, without spin. A learned potential proposes how the ions follow a strain or a field, and directions in which it slides are pinned. That can leave one cell's modulus a fifth too high. The moduli are Voigt's averages, an upper bound. Neighbours are counted within 0.4 Å of the sum of their covalent radii but not across four-membered rings, and their means are over the atoms. The mean bond length averages each kind of bond's median. The formation energy is from the elements' crystals and molecules, with no correction. The electrons' responses are plain r²SCAN's. The spectrum is of independent electrons on a finer mesh, with the empty bands raised by HSE06's shift. Tauc's line is fitted where α is 100,000 to 400,000 per cm. The index is at 1550 nm, from that spectrum alone. The index leaves out the defects' absorption, below the Tauc gap or under 0.25 eV in r²SCAN. A nearly gapless cell's index can be a fifth from the others'.", "check_against_measurements": {"summary": "Against measurements on chalcogenide films and glasses, this method's mean error, and its root-mean-square error in a change, were: density 3% low and 4% (32 cases, and 1 with no value); Young's modulus 14% low and 20% (32 cases); index 7% high and 11% (18 cases); dielectric constant κ 4% high and 24% (8 cases, and 2 with no value); Tauc gap 22% low and 29% (27 cases). Over amorphous materials of all sorts, they were 1% high and 2% for 50 bond lengths, and 1% high and 13% for 53 coordination numbers. Between like materials the Tauc gap did no better than predicting no change. There were too few cases to judge dielectric constant κ. No formation energy or thermal conductivity was compared.", "properties": {"density": {"bar": "met", "least_change_taken_as_resolved": "10%"}, "Young's modulus": {"bar": "missed, with an error in a change of 20%, against a bar of 13% and 44% for predicting no change", "least_change_taken_as_resolved": "22%"}, "refractive index": {"bar": "missed, with an error in a change of 11%, against a bar of 3.5% and 22% for predicting no change", "least_change_taken_as_resolved": "13%"}, "mean bond length": {"bar": "missed, with an error in a change of 2.7% among films, against a bar of 2% and 22% for predicting no change", "least_change_taken_as_resolved": "4%"}, "mean coordination number": {"bar": "missed, with an error in a change of 13% (15% among films), against a bar of 10% and 69% for predicting no change", "least_change_taken_as_resolved": "17%"}}, "failed": {"Tauc gap, between like materials": "an error in a change of 29%, against a bar of 9% and 24% for predicting no change"}}, "atoms_in_the_cell": {"Ge": 48, "Se": 40, "Si": 12}, "density_g_per_cm3": 4.515, "youngs_modulus_gpa": 43.307, "mean_coordination": 3.2, "mean_bond_length_angstrom": 2.424, "formation_energy_ev_per_atom": -0.096, "static_dielectric_constant": 14.325, "refractive_index": 3.57, "tauc_gap_ev": 0.914, "bulk_modulus_gpa": 27.989, "shear_modulus_gpa": 17.433, "electronic_dielectric_constant": 10.533, "hse06_gap_between_levels_at_gamma_ev": 1.115, "failures": [], "structure_from_the_learned_potential": {"cubic_cell_side_angstrom": 13.697, "positions_angstrom": {"Ge": [[6.639, 1.264, 3.752], [4.807, 2.105, 2.085], [11.06, 2.404, 7.388], [13.095, 9.517, 11.101], [0.115, 5.169, 12.129], [9.533, 0.412, 10.675], [0.723, 3.816, 2.778], [8.01, 4.486, 11.385], [11.705, 4.033, 9.091], [10.578, 0.342, 8.5], [0.615, 1.513, 0.027], [4.585, 0.119, 0.626], [9.533, 10.211, 9.509], [2.472, 0.051, 13.022], [4.191, 13.287, 5.195], [3.576, 10.34, 10.503], [9.98, 5.556, 5.661], [3.513, 10.168, 13.021], [13.089, 1.527, 11.623], [6.84, 0.095, 13.134], [7.505, 7.918, 13.12], [1.994, 0.423, 4.85], [12.765, 11.496, 12.652], [1.164, 3.908, 0.314], [1.374, 9.797, 9.557], [4.005, 12.42, 9.33], [7.016, 4.068, 13.583], [9.026, 1.975, 4.378], [7.025, 10.333, 9.876], [4.515, 9.283, 7.092], [0.978, 1.344, 6.894], [5.153, 6.476, 10.004], [2.703, 2.407, 3.421], [6.424, 12.749, 9.373], [4.683, 12.478, 2.823], [12.604, 2.209, 3.412], [12.805, 0.315, 1.666], [10.803, 1.742, 12.237], [2.683, 3.139, 6.748], [5.683, 1.437, 6.086], [13.547, 12.983, 10.74], [0.098, 3.457, 10.274], [1.82, 1.96, 9.306], [0.885, 7.5, 11.623], [3.721, 11.626, 6.998], [10.426, 4.037, 11.338], [8.48, 11.744, 13.496], [2.241, 13.626, 10.537]], "Se": [[1.803, 7.442, 9.401], [2.871, 7.838, 6.058], [8.977, 7.056, 7.329], [11.537, 5.572, 12.741], [0.42, 5.812, 4.125], [7.029, 2.915, 9.845], [7.576, 8.752, 2.597], [7.03, 12.918, 7.007], [11.18, 8.531, 9.97], [6.415, 9.061, 5.714], [5.468, 5.745, 7.603], [10.636, 0.541, 0.595], [8.468, 5.466, 1.181], [9.908, 10.631, 7.144], [0.528, 9.095, 2.159], [3.949, 2.783, 8.722], [3.362, 4.122, 12.985], [12.823, 8.883, 5.666], [10.773, 10.564, 2.851], [7.256, 5.47, 4.588], [1.5, 11.593, 13.595], [10.129, 13.529, 4.866], [10.04, 11.855, 11.353], [11.15, 7.102, 2.798], [9.885, 8.684, 13.335], [2.634, 7.907, 13.184], [1.339, 11.068, 7.246], [0.698, 12.493, 3.608], [6.736, 10.324, 12.275], [7.911, 1.988, 0.538], [7.669, 6.746, 10.693], [12.012, 5.91, 7.471], [7.08, 12.686, 2.963], [12.58, 12.781, 8.54], [1.579, 5.053, 7.522], [4.812, 6.342, 1.923], [10.514, 3.343, 3.109], [3.926, 10.174, 2.831], [8.938, 3.162, 6.568], [4.101, 3.662, 4.945]], "Si": [[4.89, 4.239, 0.938], [1.354, 9.443, 5.599], [6.939, 6.953, 6.402], [5.096, 8.872, 9.397], [9.799, 8.726, 1.886], [13.544, 4.79, 6.106], [12.328, 8.968, 3.426], [12.881, 2.54, 5.836], [7.2, 0.808, 10.83], [9.343, 12.81, 6.898], [6.998, 6.529, 2.571], [1.775, 10.455, 3.541]]}}, "structure_relaxed_by_dft": {"cubic_cell_side_angstrom": 13.694, "positions_angstrom": {"Ge": [[6.653, 1.275, 3.785], [4.897, 2.102, 2.098], [11.086, 2.427, 7.408], [13.114, 9.645, 11.152], [0.112, 5.177, 12.161], [9.54, 0.411, 10.679], [0.705, 3.738, 2.824], [8.001, 4.549, 11.362], [11.674, 4.088, 9.092], [10.552, 0.353, 8.486], [0.57, 1.493, 0.066], [4.601, 0.111, 0.634], [9.606, 10.26, 9.494], [2.482, 0.104, 13.039], [4.247, 13.258, 5.222], [3.607, 10.376, 10.526], [9.94, 5.573, 5.629], [3.551, 10.215, 13.058], [13.098, 1.585, 11.625], [6.807, 0.09, 13.07], [7.337, 7.943, 13.056], [2.07, 0.424, 4.899], [12.745, 11.584, 12.739], [1.111, 3.892, 0.373], [1.417, 9.816, 9.586], [3.992, 12.444, 9.315], [6.978, 4.119, 13.533], [9.073, 1.969, 4.318], [7.052, 10.288, 9.851], [4.5, 9.296, 7.096], [1.037, 1.411, 6.889], [5.097, 6.467, 10.0], [2.753, 2.375, 3.436], [6.43, 12.726, 9.327], [4.698, 12.47, 2.844], [12.632, 2.017, 3.43], [12.767, 0.066, 1.579], [10.803, 1.777, 12.214], [2.745, 3.196, 6.798], [5.718, 1.426, 6.14], [13.519, 13.009, 10.792], [0.077, 3.514, 10.26], [1.799, 1.978, 9.323], [0.854, 7.564, 11.7], [3.691, 11.615, 7.003], [10.4, 4.071, 11.328], [8.478, 11.805, 13.507], [2.235, 13.638, 10.566]], "Se": [[1.639, 7.448, 9.414], [2.866, 7.818, 6.094], [8.968, 7.043, 7.351], [11.532, 5.526, 12.817], [0.412, 5.771, 4.109], [7.072, 2.909, 9.81], [7.572, 8.713, 2.572], [7.04, 12.845, 6.938], [11.343, 8.629, 9.842], [6.426, 9.083, 5.742], [5.446, 5.723, 7.613], [10.599, 0.588, 0.586], [8.452, 5.317, 1.327], [9.979, 10.659, 7.105], [0.555, 9.126, 2.115], [3.962, 2.805, 8.818], [3.331, 4.008, 13.03], [12.781, 8.847, 5.577], [10.757, 10.523, 2.681], [7.235, 5.481, 4.628], [1.527, 11.633, 13.652], [10.126, 13.498, 4.792], [10.105, 11.853, 11.396], [11.172, 7.072, 2.676], [9.744, 8.59, 13.215], [2.712, 7.894, 13.162], [1.298, 11.041, 7.246], [0.732, 12.503, 3.706], [6.685, 10.367, 12.252], [7.864, 2.005, 0.44], [7.618, 6.795, 10.612], [11.998, 5.944, 7.431], [7.109, 12.667, 2.998], [12.569, 12.795, 8.582], [1.551, 5.073, 7.529], [4.762, 6.301, 2.005], [10.613, 3.317, 3.096], [3.956, 10.16, 2.92], [8.95, 3.139, 6.515], [4.124, 3.682, 4.942]], "Si": [[4.88, 4.245, 0.952], [1.324, 9.395, 5.59], [6.914, 6.968, 6.44], [5.066, 8.862, 9.395], [9.759, 8.656, 1.774], [13.53, 4.776, 6.104], [12.321, 8.953, 3.326], [12.892, 2.513, 5.828], [7.208, 0.792, 10.78], [9.345, 12.815, 6.85], [6.976, 6.489, 2.588], [1.777, 10.455, 3.566]]}}, "run_times": ["melt and quench on a learned NEP in LAMMPS, and an anneal on PET-MAD-S 1.6, 6 runs (100 atoms): 1,305 to 1,998 s each on 4 vCPUs (AMD EPYC).", "r²SCAN+rVV10 relaxation in VASP, 6 runs (100 atoms): 368 to 633 s each on 16 vCPUs (Intel Xeon).", "r²SCAN response to a field in VASP, 4 runs (100 atoms): 1,349 to 2,569 s each on 16 vCPUs (AMD EPYC, Intel Xeon).", "r²SCAN+rVV10 force constants in VASP, 4 runs (100 atoms): 333 to 615 s each on 16 vCPUs (AMD EPYC, Intel Xeon).", "r²SCAN+rVV10 elastic constants in VASP, 6 runs (100 atoms): 548 to 1,090 s each on 16 vCPUs (AMD EPYC, Intel Xeon).", "HSE06 levels in VASP, 4 runs (100 atoms): 112 to 177 s each on 16 vCPUs (AMD EPYC, Intel Xeon).", "r²SCAN optical spectrum in VASP, 4 runs (100 atoms): 319 to 616 s each on 16 vCPUs (AMD EPYC, Intel Xeon)."]}